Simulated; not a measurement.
{"formula": "Bi2Sn2O7", "space_group": "Fd-3m", "property": "spin–orbit splittings at the band edges", "method": {"name": "r²SCAN with spin–orbit coupling", "program": "dft", "known_error": "In our tests on 11 semiconductors with no atom heavier than tellurium, r²SCAN's split-off energies were typically 5% under the measured ones (in Carrier and Wei, arXiv:cond-mat/0403409), while its gaps are usually too narrow, and its spin splittings have had only one test against measurement (Sakano et al., arXiv:1205.3005)."}, "notes": ["The bands, and so the gap, were made self-consistent with spin–orbit coupling, with no atom moved.", "The crystal has an inversion, which with time reversal keeps every level twofold, so no band's spins are split.", "Coordinates of k are in the reciprocal axes of the conventional cell.", "The remaining notes are on the crystal's structure and ground state.", "A real form can lie above another if it is made at high pressure or temperature. DFT can also misrank two forms, as r²SCAN puts rutile above anatase, and hcp Co above bcc.", "With spin–orbit coupling a gap in r²SCAN is usually too narrow, so it needn't be nearer the real one than the gap without."], "caution": "The crystal's structure or ground state is in some doubt; see the notes after the results.", "values": {"r²SCAN_gap_without_the_coupling_eV": 3.14, "r²SCAN_gap_with_the_coupling_eV": 2.69, "valence_top_at": "near k = (0.99, 0.01, 0.01)", "conduction_bottom_at": "Γ", "valence_spin_splitting_meV": 0, "valence_spin_splitting_coefficient_α_eV_Å": 0, "conduction_spin_splitting_meV": 0, "conduction_spin_splitting_coefficient_α_eV_Å": 0}, "measured": ["Measured on Bi2Sn2O7 (phase not stated): optical gap 2.75 eV (Tauc plot, hydrothermal powder, UV-vis diffuse reflectance).", "Measured on Bi2Sn2O7 (phase not stated): optical gap 2.79 eV (powder, direct-transition Tauc plot, UV-vis diffuse reflectance)."], "structure": {"origin_choice": 2, "cell": {"a": 10.625}, "sites": [["Bi", "16c", 0, 0, 0], ["Sn", "16d", 0.5, 0.5, 0.5], ["O", "8a", 0.125, 0.125, 0.125], ["O", "48f", 0.4191, 0.125, 0.125]], "relaxed_in": "r²SCAN", "starting_structure": "a calculated one from the Materials Project"}, "ground_state": {"method": "r²SCAN", "program": "dft", "energy_above_hull_meV_per_atom": 22, "magnetic_order": "none"}, "notes_on_the_results": {"notes": ["Without the coupling, neither edge is a threefold level that lies clear of the other bands, so no split-off energy is given.", "The remaining notes are on the crystal's structure and ground state.", "The crystal lies 22 meV per atom above another structure of this formula, one from OQMD in space group Cc.", "Without spin–orbit coupling, a wide gap in r²SCAN of an oxide of Bi is typically within about 10% of the measured edge of absorption."]}, "run_times": {"this_property": ["r²SCAN+SOC single point with band energies (22 atoms, 3×3×3 k-mesh, with a search for the band edges): 2.7 min on 16 vCPUs (Intel Xeon)."]}}